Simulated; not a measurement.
{"formula": "TaHPo2", "space_group": "R3m", "property": "refractive index and optical absorption", "method": {"name": "r²SCAN+rVV10 by independent particles, moved to HSE06's gap, without excitons, local fields, phonons or spin–orbit coupling", "program": "dft", "known_error": "In our tests on 54 crystals with direct gaps over 1.2 eV, it missed the refractive index measured below the gap by 3% on average, while Abbe numbers were about a quarter too high, and absorption near the edge was often only half the measured."}, "notes": ["Local fields would lower the index and the absorption most for light polarised perpendicular to its layers. In our tests on four layered semiconductors, that index less the one within the layers was 0.2 to 0.6 too high, so a large birefringence may be half the real one, and a small one many times too small or of the wrong sign.", "The onsets share the error of HSE06's gap. We have no test against measurement on compounds of Po or At, and in our tests on 56 of Tl, Pb or Bi, HSE06 without spin–orbit coupling missed the measured gap by 0.5 eV on average, and was usually too wide.", "Coordinates of k are in the reciprocal axes of the conventional cell.", "The remaining notes are on the crystal's structure and ground state.", "Nearly all the compounds of Po from which the hull is built are copies of like elements' compounds, so a missing competing phase is likelier than usual.", "Without spin–orbit coupling, the gap in r²SCAN+rVV10 of a compound of Pb, Bi or Po can be far wider than the real one, as it is in PbTe and Bi₂Te₃.", "With spin–orbit coupling a gap in r²SCAN+rVV10 is usually too narrow, so it needn't be nearer the real one than the gap without."], "caution": "Some of these results are doubtful; see the notes after them.", "values": {"refractive_index_at_long_wavelengths": 3.71, "electronic_permittivity": 13.8, "refractive_index_at_589_nm": 4.62, "refractive_index_at_589_nm_by_polarisation": {"across c": 4.76, "along c": 4.34}, "birefringence_at_long_wavelengths": 0.286, "birefringence_at_589_nm": 0.426, "abbe_number": null, "onset_of_direct_absorption_at_1_per_μm_eV": 1.89, "onset_above_band_gap_eV": 0.51, "onset_of_direct_absorption_at_10_per_μm_eV": 2.14, "direct_absorption_at_589_nm_per_μm": 9.1, "efficiency_of_an_ideal_solar_cell_0.5_μm_thick_by_direct_absorption_percent": 16.8}, "structure": {"cell": {"a": 3.674, "c": 22.647}, "sites": [["Ta", "3a", 0, 0, 0], ["H", "3a", 0, 0, 0.3331], ["Po", "3a", 0, 0, 0.5782], ["Po", "3a", 0, 0, 0.7549]], "relaxed_in": "r²SCAN+rVV10", "starting_structure": "a guess, made by putting other elements into another crystal's structure, with its cell estimated from like compounds, by learned potentials and a fit to DFT's volumes"}, "ground_state": {"method": "r²SCAN+rVV10", "program": "dft", "energy_above_hull_meV_per_atom": 0, "magnetic_order": "none"}, "notes_on_the_results": {"notes": ["Every transition is moved up by 0.33 eV, which makes the least direct gap 1.89 eV, as in HSE06. The band gap in HSE06 is 1.38 eV, and without phonons nothing is absorbed between the two.", "The transition across r²SCAN+rVV10's least direct gap, at a point near k = (0.18, 0.18, 0), is allowed: its Kane energy 2|p|²/m is 1.33 eV, as a mean over polarisations (1.9 across c and 0.26 along c).", "The polarisations' onsets lie close together: their spread, from where one reaches 1 per μm to where all do, is 0.04 eV.", "Up to 9 eV, the mean ε₂, smoothed by 0.1 eV, has a peak of 26 at 3.6 eV.", "Light of 589 nm lies above the direct gap, so the index there is the real part of a complex one, which we haven't tested and which can change fast with the wavelength. The mean index rises by 0.2411 from 656 to 486 nm, for an Abbe number of 15.0, which doesn't count, since the crystal absorbs at or near those wavelengths.", "Sunlight (AM1.5G) offers 33.6 mA/cm² above the band gap of 1.38 eV, of which a film 500 nm thick on a mirror, with no reflection at its front, absorbs 17.1 by direct transitions. With only the radiative loss of a perfect absorber with that gap, a film's efficiency would be 16.8%. With so indirect a gap a real film also absorbs with a phonon's help, as silicon does, and could be far more efficient.", "Spin–orbit coupling, which is left out, narrows the least direct gap by 0.50 eV, and may move the onsets by as much. The absorption at 589 nm could then be much stronger. A solar cell's efficiency could be far from this one."]}, "run_times": {"this_property": ["HSE06 single point with band energies (4 atoms, 200 k-points, bands at 4 k-points): 39 s on 16 vCPUs (Intel Xeon).", "r²SCAN+rVV10 single point with independent-particle optics, 2 runs (4 atoms, 242 k-points): 32 s (1 k-point for the optics, 13 empty bands) and 17 min (23 empty bands, k·p interpolation between the k-points) on 4 vCPUs (Intel Xeon).", "Together these used 81 vCPU-minutes."]}}